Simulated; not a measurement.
{"formula": "Ba2TiOF6", "space_group": "Cc", "property": "point defect", "of": {"defect": "F vacancy", "site": ["F", "4a", 0.3165, 0.4585, 0.0477]}, "method": {"name": "DD-RSH-CAM supercell at one k-point, with the atoms held where r²SCAN left them after a search in PBEsol, and corrected for its size", "program": "Our DFT code for the hybrid's energies, with VASP 6.6.1 for the search and the defect's orbitals, our DFT code for the band gap and the permittivities, and pydefect 0.10.1 for the correction", "known_error": "Seven anion vacancies' levels were 0.2 eV from measured ones on average. Those checks against measurement, and any on this hybrid's levels in the notes, took its energies from VASP, and weren't repeated with our DFT code's, which are used here."}, "notes": ["The remaining notes are on the crystal's structure and ground state.", "In a wide-gap oxide of Ti, V, Nb, Ta, Mo or W, the gap in r²SCAN is typically 0 to 15% below the measured edge of absorption, by our tests."], "caution": "Some of these results are doubtful; see the notes after them.", "structure": {"cell": {"a": 11.411, "b": 9.306, "c": 7.224, "beta": 126.73}, "sites": [["Ba", "4a", 0, 0.1203, 0], ["Ba", "4a", 0.2027, 0.3265, 0.655], ["Ti", "4a", 0.3767, 0.0063, 0.569], ["O", "4a", 0.3723, 0.0632, 0.7934], ["F", "4a", 0.0018, 0.1456, 0.3719], ["F", "4a", 0.0584, 0.4053, 0.1771], ["F", "4a", 0.1872, 0.0863, 0.8903], ["F", "4a", 0.2814, 0.1823, 0.3906], ["F", "4a", 0.3165, 0.4585, 0.0477], ["F", "4a", 0.4769, 0.1687, 0.209]], "relaxed_in": "r²SCAN", "starting_structure": "a measured one from the Crystallography Open Database"}, "values": {"host_band_gap_eV": 8.75, "stable_charges": [1, 0], "further_charges_may_be_stable": true, "transition_levels": [{"charges": "+1/0", "above_valence_band_eV": 6.11, "below_conduction_band_eV": 2.64}]}, "ground_state": {"method": "r²SCAN", "program": "our DFT code", "energy_above_hull_meV_per_atom": 7, "magnetic_order": "none"}, "notes_on_the_results": {"notes": ["Charges from +1 to −1 were calculated, in a supercell of 80 atoms whose images lie 11.4 Å apart. There, at one mean-value k-point, away from Γ, VASP relaxed seven defect structures with PBEsol, and then, with r²SCAN, the best at each charge that the defect held. A relaxation stops, often at its first step in the second functional, once it is predicted to gain under 4 meV more in the first or 8 meV in the second, and that gain is counted. One that runs out of steps may have up to 50 meV left. The size correction (after Kumagai and Oba) uses a static permittivity of 10.6 to 13.0 by axis. Of three sites it is on the one that is lowest at a charge of +1, by 0.44 and 0.53 eV in PBEsol. Its other charges were started only there, and on another site its levels may differ. Of the six sites that F has, only three were calculated.", "VASP then ran DD-RSH-CAM on two of the defect's structures and on the perfect cell, with the atoms held. Those are the states that were stable in r²SCAN or might become so, and the hybrid hasn't tested any other charge. The valence-band top is the perfect cell's highest level, moved by r²SCAN's step from its k-point to the true top, and the gap of 8.8 eV is DD-RSH-CAM's by our DFT code. DD-RSH-CAM's share of exact exchange falls from 100% at short range to 36% at long range, which is the inverse of the crystal's electronic permittivity, and is half way between at 0.3 Å. Where a band edge is made of d levels whose shell isn't full, DD-RSH-CAM's gap can be far too wide: by 1 to 3 eV in the monoxides from MnO to NiO (Liu et al., 2020, J. Phys.: Condens. Matter 32, 015502). In our tests it is 0.7 eV too wide in TiO₂, whose shell is empty, and in LiCoO₂, whose cobalt has no moment, it is 6.5 eV where HSE06 gives 4.2. Our DFT code then ran each of VASP's DD-RSH-CAM supercells again, with its own PAW files, starting from VASP's spins, and sought no other spin. The hybrid's energies and forces, the potentials for its size corrections and the perfect cell's levels are all our DFT code's. VASP's runs give only the shapes and heights of the defect's orbitals, which decide whether a state counts, and the atoms' shares of the spin.", "As the Fermi level rises through the gap, the defect's charge goes from +1 to 0. (+1/0) lies 6.11 eV above the valence-band top and 2.64 eV below the conduction-band bottom. No negative state was found to be stable in the gap (but no starting structure put a second electron into the first one's distortion).", "Counting from the valence-band top, the study from r²SCAN's energies, in HSE06's gap of 5.9 eV, has (+1/0) at 4.20 eV. That puts (+1/0) 1.66 eV below HSE06's conduction-band bottom. That study's energy at a charge of 0 isn't plain r²SCAN's, whose self-interaction tends to spread a carrier. The trapped electron's energy is taken from its orbital, as calculated in the same structure without that carrier.", "At a charge of +1, its 4 nearest Ba (at first 2.62 to 2.76 Å away) move about 0.15 Å outwards, and its 3 nearest F (at first 2.66 to 3.07 Å away) move by 0.2 to 0.7 Å inwards. At a charge of 0, with one unpaired electron and 95% of the atoms' spin on one Ti, its 4 nearest Ba (at first 2.62 to 2.76 Å away) move about 0.15 Å outwards, and its 3 nearest F (at first 2.66 to 3.07 Å away) move by 0.2 to 0.6 Å inwards.", "At a charge of 0, DD-RSH-CAM leaves a force of 2.0 eV/Å, net of any in the perfect cell, on an atom, so that state might gain up to some tenths of an eV by relaxing. With self-interaction taken out, the study in r²SCAN traps an electron 1.66 eV from the conduction-band bottom, at a charge of 0. Methods can differ by half an eV or more on such a carrier, even on one structure."]}, "run_times": {"this_property": ["Our DFT code, r²SCAN DFPT permittivity and Born charges with their ground state (20 atoms, 32 k-points, further k-points of its own for the field's response): 19 s on 16 vCPUs (AMD EPYC).", "Our DFT code, RPA@r²SCAN dielectric matrix at one q-point with its ground state (20 atoms, 2 k-points, 1,283 empty bands, 150 eV screening cutoff): 41 s on 16 vCPUs (Intel Xeon).", "Our DFT code, DD-RSH-CAM single point (20 atoms, 18 k-points): 67 s on 16 vCPUs (AMD EPYC).", "Our DFT code, DD-RSH-CAM's screened stand-in single point with band energies (20 atoms, 18 k-points, bands at 2 k-points): 91 s on 16 vCPUs (AMD EPYC).", "Our DFT code, r²SCAN single point (20 atoms, 32 k-points): 17 s on 4 vCPUs (AMD EPYC).", "Our DFT code, HSE06 single point with band energies (20 atoms, 18 k-points, bands at 2 k-points): 73 s on 16 vCPUs (AMD EPYC).", "Our DFT code, r²SCAN single point with band energies (20 atoms, 60 k-points, bands at 4 k-points): 47 s on 4 vCPUs (AMD EPYC).", "Our DFT code, r²SCAN DFPT Γ-point phonons, permittivity and Born charges with their ground state (20 atoms, 32 k-points, further k-points of its own for the field's response): 53 s on 16 vCPUs (AMD EPYC).", "pydefect, finite-size charge corrections, 14 runs: 2 to 3 s each on 4 vCPUs, summing to 36 s.", "Our DFT code, DD-RSH-CAM single point of a supercell, 3 runs (1 k-point): from 13 min (80 atoms) to 44 min (79 atoms, spin-polarised) on 4 vCPUs (Intel Xeon), summing to 71 min.", "Its runs, timed or not, include those on the perfect crystal, and the semilocal search for the defect's structures."]}}